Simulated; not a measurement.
{"formula": "KCaNiCl6", "space_group": "C2", "property": "electric field gradients and quadrupole couplings", "method": {"name": "r²SCAN+U+rVV10 (U = 2.4 eV on Ni)", "program": "our DFT code", "known_error": "In our tests on 74 crystals, none a known magnet or with a U, 83 quadrupole couplings lay typically 10% from the measured ones, but small ones can be far off, and in four salts with nearly degenerate d orbitals Fe's Mössbauer splittings were mostly 1.6 to 3 times too large."}, "notes": ["The gradients are for atoms at rest. Vzz is the tensor's principal value of largest size. A coupling is the size of eQVzz/h, for the isotope's tabulated quadrupole moment Q (Stone, IAEA, INDC(NDS)-0833, 2021). A site's number counts its element's sites in the structure's order.", "The gradient at Ni is less sure than the known error says. In our repeats of gradients over 0.3 × 10²¹ V/m² that passed our other checks, our DFT code's and VASP's sizes differed by over a quarter at 17 of 48 sites of Ni and 12 of 44 of Ir, against 4% of all others.", "The gradients are those of the magnetic state, whose order, uneven filling of the orbitals or slight distortion can give a site a gradient or an asymmetry that the structure's symmetry forbids. Where it makes a site's atoms differ, the largest is given. An NQR line leaves out the hyperfine field of that order, which would split it.", "The remaining notes are on the crystal's structure and ground state.", "In our tests on five chlorides and bromides, the gap in r²SCAN with a U was up to 1.5 eV too narrow.", "r²SCAN+U+rVV10 can choose the wrong magnetic order, or give one to a crystal that really has none."], "caution": "Some of these results are doubtful; see the notes after them.", "values": {"sites": {"K": {"Vzz_1e21_V_per_m2": -1.03, "asymmetry": 0.38, "isotope": "39K", "quadrupole_coupling_size_MHz": 1.5, "highest_NQR_line_MHz": 0.77}, "Ca": {"Vzz_1e21_V_per_m2": 1.96, "asymmetry": 0.82, "isotope": "43Ca", "quadrupole_coupling_size_MHz": 1.94, "highest_NQR_line_MHz": 0.385}, "Ni": {"Vzz_1e21_V_per_m2": -3.21, "asymmetry": 0.01, "isotope": "61Ni", "quadrupole_coupling_size_MHz": 12.6, "highest_NQR_line_MHz": 6.28}, "Cl1": {"Vzz_1e21_V_per_m2": 21.4, "asymmetry": 0.21, "Vzz_axis": "towards a neighbouring Ni", "isotope": "35Cl", "quadrupole_coupling_size_MHz": 42.3, "highest_NQR_line_MHz": 21.3}, "Cl2": {"Vzz_1e21_V_per_m2": 21.0, "asymmetry": 0.3, "Vzz_axis": "towards a neighbouring Ni", "isotope": "35Cl", "quadrupole_coupling_size_MHz": 41.4, "highest_NQR_line_MHz": 21.0}, "Cl3": {"Vzz_1e21_V_per_m2": 8.1, "asymmetry": 0.31, "Vzz_axis": "towards a neighbouring Ni", "isotope": "35Cl", "quadrupole_coupling_size_MHz": 16.0, "highest_NQR_line_MHz": 8.13}}}, "structure": {"cell": {"a": 6.862, "b": 10.889, "c": 6.626, "beta": 92.76}, "sites": [["K", "2a", 0, 0, 0], ["Ca", "2b", 0, 0.6807, 0.5], ["Ni", "2b", 0, 0.3298, 0.5], ["Cl", "4c", 0.1407, 0.4761, 0.6983], ["Cl", "4c", 0.1558, 0.1865, 0.6937], ["Cl", "4c", 0.225, 0.8234, 0.7359]], "relaxed_in": "r²SCAN+U+rVV10 (U = 2.4 eV on Ni)", "starting_structure": "a calculated one from the Alexandria database"}, "ground_state": {"method": "r²SCAN+U+rVV10", "program": "our DFT code", "energy_above_hull_meV_per_atom": 136, "magnetic_order": "antiferromagnetic"}, "notes_on_the_results": {"notes": ["By Löwdin's projections, Cl1's p orbital along the axis of Vzz holds 1.61 electrons, and the two across it 1.93 each on average; Cl2's p orbital along the axis of Vzz holds 1.61 electrons, and the two across it 1.93 each on average; Cl3's p orbital along the axis of Vzz holds 1.80 electrons, and the two across it 1.90 each on average. These counts move charge from anions to cations, so they compare only between sites with like neighbours, and to about 0.03 electron. In our tests such counts followed large changes of a gradient, but not always those of about 10%.", "Where the asymmetry is near 1, Vzz's sign and axis say little.", "The remaining notes are on the crystal's structure and ground state.", "The electrons with a U may settle in several states, and this is the lowest that a search found in this cell."]}, "run_times": {"this_property": ["Our DFT code, r²SCAN+U+rVV10 single point with electric field gradients (18 atoms, 96 k-points, spin-polarised): 1.8 min on 16 vCPUs (Intel Xeon).", "Our DFT code, r²SCAN+U+rVV10 single point (18 atoms, 96 k-points, spin-polarised): 2.2 min on 16 vCPUs (Intel Xeon).", "Together these used 65 vCPU-minutes."]}}